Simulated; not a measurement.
{"formula": "Y2Cu2Al", "space_group": "Immm", "property": "magnetic ground state among collinear orders", "method": {"name": "r²SCAN", "program": "dft", "known_error": "On metals with no moment on V to Ni or in an f shell in our tests, it told rightly whether a magnet has a net moment or is an antiferromagnet in 4 of 7, gave moments to 7 of 18 that have no magnetic order, and made weak magnets' moments several times too large. Its competing phases and elements may have used one too. Put on one zero, their energies agreed within 0.13 meV per atom in nine of ten, but about one magnetic run in fifty ended in another state."}, "notes": ["The moments are spins alone, and a site's is that within a sphere whose radius is about 0.4 of its atom's shortest bond.", "The polarisation is averaged over about 0.1 eV."], "caution": "Some of these results are doubtful; see the notes after them.", "structure": {"cell": {"a": 4.195, "b": 5.526, "c": 8.614}, "sites": [["Y", "4i", 0, 0, 0.2995], ["Cu", "4g", 0, 0.2681, 0], ["Al", "2b", 0, 0.5, 0.5]], "relaxed_in": "r²SCAN", "starting_structure": "a calculated one from the Alexandria database"}, "values": {"magnetic_order": "ferromagnetic", "kind_of_order_is_decided_in_this_method": false, "net_moment_μB_per_formula_unit": 0.43, "magnetisation_T": 0.05, "site_moments_μB": {"Y": 0.08}, "spin_polarisation_at_fermi_level_percent": 6, "list_of_orders": [{"order": "parallel spins", "energy_meV_per_magnetic_atom": 0}, {"order": "no moments", "energy_meV_per_magnetic_atom": 1.8}]}, "ground_state": {"method": "r²SCAN", "program": "dft", "energy_above_hull_meV_per_atom": 11}, "notes_on_the_results": {"notes": ["By their coarse meshes of k-points, the list's energies can be several meV off.", "The magnetic order is undecided, since the lowest states are too close to rank with confidence. One of them has no moments, and the values are for another. DFT often gives a metal weak moments that the real one lacks, so this one's may not be real.", "No state is clearly lower than this one, of those found from seven collinear starts. The list's distances and energies, per Y, are from rougher runs with fewer k-points, on the structure relaxed from parallel spins. With the two compared states relaxed and with the full k-points, the best other state lies 2.2 meV per Y higher. One rougher run, whose opposed spins are slight within the atomic spheres, ended 0.6 meV per Y above parallel spins, and isn't counted among the other states."]}}